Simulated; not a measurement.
{"formula": "Zr2CoRhBi2", "space_group": "Pm", "property": "refractive index and optical absorption", "method": {"name": "r²SCAN by independent particles, moved to HSE06's gap, without excitons, local fields, phonons or spin–orbit coupling", "program": "dft", "known_error": "In our tests on 54 crystals with direct gaps over 1.2 eV, it missed the refractive index measured below the gap by 3% on average, while Abbe numbers were about a quarter too high, and absorption near the edge was often only half the measured."}, "notes": ["If p, d or f levels of Bi form a band edge, spin–orbit coupling mixes them, which can brighten a weak or forbidden transition, though not one that parity forbids.", "The onsets share the error of HSE06's gap. In our tests on eight compounds of Cr, Fe, Co or Ni without moments, HSE06's gap was always wider than the measured one, by 0.5 to 2.3 eV, about as much as it lay above plain r²SCAN's.", "The remaining notes are on the crystal's structure and ground state.", "r²SCAN puts the magnetic metals Cr, Fe and Co too low in energy beside many of their compounds, so one that has been made can seem unstable, most of all where that element is among its competing phases."], "caution": "Some of these results are doubtful; see the notes after them.", "values": {"refractive_index_at_long_wavelengths": 4.18, "electronic_permittivity": 17.5, "refractive_index_at_589_nm": 5.95, "refractive_index_at_589_nm_by_polarisation": {"along b": 5.88, "at 9° from a": 5.93, "nearly perpendicular to the ab plane": 6.03}, "birefringence_at_long_wavelengths": 0.012, "birefringence_at_589_nm": 0.148, "abbe_number": null, "onset_of_direct_absorption_at_1_per_μm_eV": 1.74, "onset_above_band_gap_eV": 0.7, "onset_of_direct_absorption_at_10_per_μm_eV": 1.95, "direct_absorption_at_589_nm_per_μm": 16, "efficiency_of_an_ideal_solar_cell_0.5_μm_thick_by_direct_absorption_percent": 15.4}, "structure": {"cell": {"a": 7.722, "b": 4.451, "c": 14.776, "beta": 99.9}, "sites": [["Zr", "1a", 0, 0, 0], ["Zr", "1a", 0.2447, 0, 0.7513], ["Zr", "1a", 0.4937, 0, 0.502], ["Zr", "1a", 0.7468, 0, 0.2444], ["Zr", "1b", 0.0025, 0.5, 0.5029], ["Zr", "1b", 0.2459, 0.5, 0.2448], ["Zr", "1b", 0.4996, 0.5, 0.0021], ["Zr", "1b", 0.7549, 0.5, 0.7538], ["Co", "1a", 0.1859, 0, 0.5647], ["Co", "1a", 0.6864, 0, 0.0623], ["Co", "1a", 0.9391, 0, 0.8149], ["Co", "1b", 0.1863, 0.5, 0.0615], ["Rh", "1a", 0.4328, 0, 0.3093], ["Rh", "1b", 0.4362, 0.5, 0.8144], ["Rh", "1b", 0.6861, 0.5, 0.5653], ["Rh", "1b", 0.9358, 0.5, 0.3094], ["Bi", "1a", 0.1234, 0, 0.3794], ["Bi", "1a", 0.3713, 0, 0.1192], ["Bi", "1a", 0.6326, 0, 0.8786], ["Bi", "1a", 0.8813, 0, 0.6295], ["Bi", "1b", 0.119, 0.5, 0.8779], ["Bi", "1b", 0.3662, 0.5, 0.625], ["Bi", "1b", 0.6236, 0.5, 0.3753], ["Bi", "1b", 0.8724, 0.5, 0.119]], "relaxed_in": "r²SCAN", "starting_structure": "a calculated one from the Open Quantum Materials Database"}, "ground_state": {"method": "r²SCAN", "program": "dft", "energy_above_hull_meV_per_atom": 10, "magnetic_order": "none"}, "notes_on_the_results": {"notes": ["Every transition is moved up by 0.18 eV, which makes the least direct gap 1.15 eV, as in HSE06. The band gap in HSE06 is 1.04 eV, and without phonons nothing is absorbed between the two.", "The transition across r²SCAN's least direct gap, at Γ, is forbidden or nearly so: its Kane energy 2|p|²/m is under 0.01 eV. The first transition at that point whose mean Kane energy is 1 eV or more lies 0.83 eV higher.", "Direct absorption that is under 1 per μm, but can still matter in a thick piece, begins at the least direct gap of 1.15 eV.", "The polarisations' onsets lie close together: their spread, from where one reaches 1 per μm to where all do, is 0.06 eV.", "Up to 8 eV, the mean ε₂, smoothed by 0.1 eV, has a peak of 31 at 2.5 eV.", "Light of 589 nm lies above the direct gap, so the index there is the real part of a complex one, which we haven't tested and which can change fast with the wavelength. The mean index doesn't rise from 656 nm to 486, where it is 5.60 and 5.30, so it has no Abbe number.", "Sunlight (AM1.5G) offers 46.0 mA/cm² above the band gap of 1.04 eV, of which a film 500 nm thick on a mirror, with no reflection at its front, absorbs 22.9 by direct transitions. With only the radiative loss of a perfect absorber with that gap, a film's efficiency would be 15.4%.", "Spin–orbit coupling, which is left out, narrows the least direct gap by 0.08 eV, and may move the onsets by as much.", "The remaining notes are on the crystal's structure and ground state.", "Spin–orbit coupling narrows the gap in r²SCAN little, if at all. In our tests on such compounds of Pb, Bi or Po, that gap was typically 20 to 30% narrower than HSE06's, which may itself be too wide."]}, "run_times": {"this_property": ["HSE06 single point with band energies (24 atoms, 32 k-points, bands at 3 k-points): 2.3 min on 32 vCPUs (Intel Xeon).", "r²SCAN single point with independent-particle optics (24 atoms, 70 k-points, 351 bands, k·p interpolation between the k-points): 3.1 min on 16 vCPUs (AMD EPYC).", "r²SCAN single point with independent-particle optics (24 atoms, 70 k-points, 1 k-point for the optics, 114 empty bands): 1.8 min on 16 vCPUs (AMD EPYC).", "Together these used 2.6 vCPU-hours."]}}